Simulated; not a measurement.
{"formula": "Pt2Te4Cl", "space_group": "R-3m", "property": "electric field gradients and quadrupole couplings", "method": {"name": "r²SCAN+rVV10", "program": "dft", "known_error": "In our tests on 74 crystals, 83 quadrupole couplings of various elements lay typically 10% from the measured ones, and within 25% four times in five, though small ones can be far off."}, "notes": ["The gradients are for atoms at rest. Vzz is the tensor's principal value of largest size. A coupling is the size of eQVzz/h, for the isotope's tabulated quadrupole moment Q (Stone, IAEA, INDC(NDS)-0833, 2021). A site's number counts its element's sites in the structure's order.", "Spin–orbit coupling is left out, which can move the gradients at and beside Pt and Te. In our tests it moved some heavy elements' by next to nothing, and Bi's in Bi₂Se₃ by over half."], "caution": "Some of these results are doubtful; see the notes after them.", "structure": {"cell": {"a": 4.024, "c": 37.258}, "sites": [["Pt", "6c", 0, 0, 0.4289], ["Te", "6c", 0, 0, 0.1313], ["Te", "6c", 0, 0, 0.2746], ["Cl", "3a", 0, 0, 0]], "relaxed_in": "r²SCAN+rVV10", "starting_structure": "a guess, made by putting other elements into another crystal's structure, and relaxing or resizing it with learned potentials"}, "values": {"sites": {"Pt": {"Vzz_1e21_V_per_m2": null}, "Te1": {"Vzz_1e21_V_per_m2": 4.11, "asymmetry": 0.0}, "Te2": {"Vzz_1e21_V_per_m2": 6.49, "asymmetry": 0.0}, "Cl": {"Vzz_1e21_V_per_m2": 6.67, "asymmetry": 0.0, "Vzz_axis": "along c", "isotope": "35Cl", "quadrupole_coupling_size_MHz": 13.2, "highest_NQR_line_MHz": 6.59}}}, "ground_state": {"method": "r²SCAN+rVV10", "program": "dft", "energy_above_hull_meV_per_atom": 0, "magnetic_order": "none"}, "notes_on_the_results": {"notes": ["In 10²¹ V/m², Vzz comes out as +7.69 (asymmetry 0.00) at Pt. That isn't given as a value, since it's what is left of large parts that cancel, on which our codes have disagreed.", "By Löwdin's projections, Cl's p orbital along the axis of Vzz holds 1.77 electrons, and the two across it 1.86 each on average. These counts move charge from anions to cations, so they compare only between sites with like neighbours, and to about 0.03 electron. In our tests an imbalance of under 0.2 electron followed the gradient poorly.", "At Te1 and Te2, a coarser mesh of k-points may change the gradient by up to a quarter, or by 0.04 × 10²¹ V/m² where it is small."]}, "run_times": {"this_property": ["r²SCAN+rVV10 single point with electric field gradients, 2 runs (7 atoms): 7 s (1,024 k-points) and 16 s (2,646 k-points) on 16 vCPUs.", "r²SCAN+rVV10 single point (7 atoms, 675 k-points): 29 s on 4 vCPUs (Intel Xeon).", "Together these used 8.1 vCPU-minutes."]}}